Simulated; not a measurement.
{"material": "amorphous Mg₀.₈Nd₀.₂O₁.₁ on GaN", "family": "amorphous insulators on GaN and silicon carbide", "design": {"channel": "GaN", "host": "Mg", "guest": "Nd", "share": 0.2, "nitrogen": 0}, "what": "one periodic stack of amorphous Mg₀.₈Nd₀.₂O₁.₁ and GaN(0001), with two interfaces", "formula": "Ga120Mg48Nd12H18N120O75", "method": "Quenched from the melt with the learned potential PET-MAD, and partly relaxed in r²SCAN (our DFT code) with the channel's inner planes held. The barriers use this stack's line-up, HSE06 edges for the channel, and dielectric-dependent PBE0 edges for the vibrating glass. The channel is two mirrored halves, whose backs are capped with hydrogen and face each other across a gap.", "check_against_measurements": {"summary": "Barriers for holes were compared with 18 photoemission values from three groups, mostly of simple oxides on GaN. A change of insulator within one group's values was 0.63 eV off, against 1.03 eV for predicting no change, but among the metal oxides alone it was hardly better than predicting no change. Barriers for electrons failed the same check (1.6 eV off, no better than no change), and oxynitrides, the interface's own dipole and the other properties are unchecked.", "properties": {"barrier for holes": {"bar": "missed, with an error in a change of 0.63 eV, where 0.5 was allowed and predicting no change gives 1.03", "least_change_taken_as_resolved": "0.65 eV"}}, "failed": {"barrier for electrons": "an error in a change of 1.63 eV, against a bar of 0.50 and 1.60 for predicting no change"}}, "known_limit": "Against 12 measured cases on GaN and SiC, ten of this method's conduction edges were within about 0.8 eV, as often high as low. MgO's was about 3 eV too low, and that of an oxide of Al and Ti 1.5 eV too high. So a change in the barrier for electrons between insulators was no better than predicting none. Where our DFT code holds a lanthanide's 4f shell in the core, it uses pslibrary's PAW files with an added f projector. That projector was set by agreement with VASP, so a repeat in VASP isn't wholly independent.", "caveats": ["The learned potential treated Nd as La. DFT has Nd with its 4f shell in the core, so the edges leave out any 4f levels.", "By our own rule, a cell is partly crystallised if its cations' strongest Bragg peak is over half a perfect crystal's. Glassy ones have 0.15 to 0.4 of it, and some lie between.", "The hybrid's gaps of these glasses can miss those of real films by about 2 eV either way. Silica's is 9.9 eV against a measured 8.9 (Afanas'ev and Stesmans, 2000), and MgO's barriers on GaN are 2.3 eV for holes and 0.1 for electrons, against a measured 1.2 and 2.8 (Supardan and colleagues, 2019)."], "why_null": "On GaN, this method put the conduction edge about 3 eV too low for MgO, and 1.5 eV too high for an oxide of Al and Ti, so it gives no barrier for electrons for insulators like those.", "against_photoemission": "This very pair wasn't compared. In the check's MgO on GaN, the insulator's conduction edge over the channel's valence edge is 2.91 eV below one group's measured value, and the barrier for holes is 1.12 eV above one group's measured value. This design may miss by another amount.", "quench_ps": 13.8, "partly_crystallised": false, "strongest_bragg_peak_of_the_cations": 0.441, "barriers_ev": {"electrons": null, "holes": 1.659}, "r2scan_gap_at_one_k_point_ev": 2.299, "largest_force_left_ev_angstrom": 0.661, "structure_from_learned_potential": {"lattice_angstrom": [[9.567, 5.524, 0.0], [-9.567, 5.524, 0.0], [0.0, 0.0, 47.555]], "sites_fractional": [["Ga", 0.0001, 0.4959, 0.5916], ["Ga", 0.1662, 0.828, 0.5903], ["Ga", 0.0033, 0.9972, 0.5877], ["Ga", 0.1686, 0.333, 0.5884], ["Ga", 0.3369, 0.6678, 0.5895], ["Ga", 0.3348, 0.1653, 0.589], ["Ga", 0.5024, 0.4974, 0.5901], ["Ga", 0.6754, 0.837, 0.5912], ["Ga", 0.501, 0.9985, 0.5897], ["Ga", 0.6659, 0.3283, 0.5897], ["Ga", 0.8326, 0.6599, 0.5904], ["Ga", 0.8362, 0.166, 0.5919], ["N", 0.1662, 0.6617, 0.5768], ["N", 0.3325, 0.996, 0.5763], ["N", 0.1685, 0.1661, 0.5755], ["N", 0.3369, 0.5003, 0.5765], ["N", 0.5062, 0.8331, 0.577], ["N", 0.5018, 0.3319, 0.5759], ["N", 0.6689, 0.667, 0.5774], ["N", 0.8371, 0.0021, 0.5766], ["N", 0.6702, 0.1639, 0.5767], ["N", 0.8346, 0.4958, 0.5769], ["N", 0.999, 0.8272, 0.5763], ["N", 0.9996, 0.3313, 0.5769], ["Ga", 0.1662, 0.6657, 0.5357], ["Ga", 0.3331, 0.9992, 0.5354], ["Ga", 0.1672, 0.1668, 0.5348], ["Ga", 0.3342, 0.5003, 0.5354], ["Ga", 0.5012, 0.8334, 0.5357], ["Ga", 0.5004, 0.3333, 0.5352], ["Ga", 0.6671, 0.6671, 0.5359], ["Ga", 0.8332, 0.0006, 0.5355], ["Ga", 0.6675, 0.1663, 0.5356], ["Ga", 0.8338, 0.4995, 0.5357], ["Ga", 0.9999, 0.832, 0.5353], ["Ga", 0.9992, 0.333, 0.5357], ["N", 0.0, 0.5, 0.5219], ["N", 0.1667, 0.8333, 0.5219], ["N", 0.0, 0.0, 0.5219], ["N", 0.1667, 0.3333, 0.5219], ["N", 0.3333, 0.6667, 0.5219], ["N", 0.3333, 0.1667, 0.5219], ["N", 0.5, 0.5, 0.5219], ["N", 0.6667, 0.8333, 0.5219], ["N", 0.5, 0.0, 0.5219], ["N", 0.6667, 0.3333, 0.5219], ["N", 0.8333, 0.6667, 0.5219], ["N", 0.8333, 0.1667, 0.5219], ["Ga", 0.0, 0.5, 0.4808], ["Ga", 0.1667, 0.8333, 0.4808], ["Ga", 0.0, 0.0, 0.4808], ["Ga", 0.1667, 0.3333, 0.4808], ["Ga", 0.3333, 0.6667, 0.4808], ["Ga", 0.3333, 0.1667, 0.4808], ["Ga", 0.5, 0.5, 0.4808], ["Ga", 0.6667, 0.8333, 0.4808], ["Ga", 0.5, 0.0, 0.4808], ["Ga", 0.6667, 0.3333, 0.4808], ["Ga", 0.8333, 0.6667, 0.4808], ["Ga", 0.8333, 0.1667, 0.4808], ["N", 0.1667, 0.6667, 0.4673], ["N", 0.3333, 1.0, 0.4673], ["N", 0.1667, 0.1667, 0.4673], ["N", 0.3333, 0.5, 0.4673], ["N", 0.5, 0.8333, 0.4673], ["N", 0.5, 0.3333, 0.4673], ["N", 0.6667, 0.6667, 0.4673], ["N", 0.8333, 1.0, 0.4673], ["N", 0.6667, 0.1667, 0.4673], ["N", 0.8333, 0.5, 0.4673], ["N", 0.0, 0.8333, 0.4673], ["N", 1.0, 0.3333, 0.4673], ["Ga", 0.1667, 0.6667, 0.4262], ["Ga", 0.3333, 1.0, 0.4262], ["Ga", 0.1667, 0.1667, 0.4262], ["Ga", 0.3333, 0.5, 0.4262], ["Ga", 0.5, 0.8333, 0.4262], ["Ga", 0.5, 0.3333, 0.4262], ["Ga", 0.6667, 0.6667, 0.4262], ["Ga", 0.8333, 1.0, 0.4262], ["Ga", 0.6667, 0.1667, 0.4262], ["Ga", 0.8333, 0.5, 0.4262], ["Ga", 0.0, 0.8333, 0.4262], ["Ga", 1.0, 0.3333, 0.4262], ["N", 0.0, 0.5, 0.4127], ["N", 0.1667, 0.8333, 0.4127], ["N", 0.0, 0.0, 0.4127], ["N", 0.1667, 0.3333, 0.4127], ["N", 0.3333, 0.6667, 0.4127], ["N", 0.3333, 0.1667, 0.4127], ["N", 0.5, 0.5, 0.4127], ["N", 0.6667, 0.8333, 0.4127], ["N", 0.5, 0.0, 0.4127], ["N", 0.6667, 0.3333, 0.4127], ["N", 0.8333, 0.6667, 0.4127], ["N", 0.8333, 0.1667, 0.4127], ["Ga", 0.0, 0.5, 0.3715], ["Ga", 0.1667, 0.8333, 0.3715], ["Ga", 0.0, 0.0, 0.3715], ["Ga", 0.1667, 0.3333, 0.3715], ["Ga", 0.3333, 0.6667, 0.3715], ["Ga", 0.3333, 0.1667, 0.3715], ["Ga", 0.5, 0.5, 0.3715], ["Ga", 0.6667, 0.8333, 0.3715], ["Ga", 0.5, 0.0, 0.3715], ["Ga", 0.6667, 0.3333, 0.3715], ["Ga", 0.8333, 0.6667, 0.3715], ["Ga", 0.8333, 0.1667, 0.3715], ["N", 0.1667, 0.6667, 0.3581], ["N", 0.3333, 1.0, 0.3581], ["N", 0.1667, 0.1667, 0.3581], ["N", 0.3333, 0.5, 0.3581], ["N", 0.5, 0.8333, 0.3581], ["N", 0.5, 0.3333, 0.3581], ["N", 0.6667, 0.6667, 0.3581], ["N", 0.8333, 1.0, 0.3581], ["N", 0.6667, 0.1667, 0.3581], ["N", 0.8333, 0.5, 0.3581], ["N", 0.0, 0.8333, 0.3581], ["N", 1.0, 0.3333, 0.3581], ["H", 0.3333, 1.0, 0.3366], ["H", 0.1667, 0.1667, 0.3366], ["H", 0.3333, 0.5, 0.3366], ["H", 0.5, 0.8333, 0.3366], ["H", 0.6667, 0.6667, 0.3366], ["H", 0.6667, 0.1667, 0.3366], ["H", 0.8333, 0.5, 0.3366], ["H", 0.0, 0.8333, 0.3366], ["H", 1.0, 0.3333, 0.3366], ["Ga", 0.0038, 0.5037, 0.9985], ["Ga", 0.1668, 0.8356, 0.9993], ["Ga", 0.9961, 0.9984, 0.9981], ["Ga", 0.1637, 0.3318, 0.0091], ["Ga", 0.3336, 0.68, 0.001], ["Ga", 0.3362, 0.1675, 0.9989], ["Ga", 0.5057, 0.4996, 0.0004], ["Ga", 0.6637, 0.8308, 0.9997], ["Ga", 0.5006, 0.0015, 0.0003], ["Ga", 0.6742, 0.3339, 0.0001], ["Ga", 0.8336, 0.6685, 0.0003], ["Ga", 0.8321, 0.1628, 0.9973], ["N", 0.165, 0.669, 0.0143], ["N", 0.3335, 0.0022, 0.0136], ["N", 0.1666, 0.165, 0.013], ["N", 0.3336, 0.5033, 0.0118], ["N", 0.5019, 0.8363, 0.0145], ["N", 0.503, 0.3322, 0.0132], ["N", 0.6657, 0.6662, 0.0142], ["N", 0.8325, 0.9985, 0.013], ["N", 0.6698, 0.1665, 0.0135], ["N", 0.8369, 0.5021, 0.0135], ["N", 0.0005, 0.8367, 0.0133], ["N", 0.9965, 0.3323, 0.0132], ["Ga", 0.1658, 0.6671, 0.0547], ["Ga", 0.3334, 0.9997, 0.0544], ["Ga", 0.1665, 0.1631, 0.0552], ["Ga", 0.3361, 0.5032, 0.0552], ["Ga", 0.5012, 0.8346, 0.055], ["Ga", 0.5008, 0.3327, 0.0543], ["Ga", 0.6675, 0.6674, 0.0548], ["Ga", 0.8333, 0.9999, 0.0539], ["Ga", 0.6671, 0.1664, 0.0543], ["Ga", 0.8337, 0.5005, 0.0543], ["Ga", 0.0002, 0.8337, 0.0542], ["Ga", 0.996, 0.3331, 0.0551], ["N", 0.0, 0.5, 0.0681], ["N", 0.1667, 0.8333, 0.0681], ["N", 0.0, 0.0, 0.0681], ["N", 0.1667, 0.3333, 0.0681], ["N", 0.3333, 0.6667, 0.0681], ["N", 0.3333, 0.1667, 0.0681], ["N", 0.5, 0.5, 0.0681], ["N", 0.6667, 0.8333, 0.0681], ["N", 0.5, 0.0, 0.0681], ["N", 0.6667, 0.3333, 0.0681], ["N", 0.8333, 0.6667, 0.0681], ["N", 0.8333, 0.1667, 0.0681], ["Ga", 0.0, 0.5, 0.1092], ["Ga", 0.1667, 0.8333, 0.1092], ["Ga", 0.0, 0.0, 0.1092], ["Ga", 0.1667, 0.3333, 0.1092], ["Ga", 0.3333, 0.6667, 0.1092], ["Ga", 0.3333, 0.1667, 0.1092], ["Ga", 0.5, 0.5, 0.1092], ["Ga", 0.6667, 0.8333, 0.1092], ["Ga", 0.5, 0.0, 0.1092], ["Ga", 0.6667, 0.3333, 0.1092], ["Ga", 0.8333, 0.6667, 0.1092], ["Ga", 0.8333, 0.1667, 0.1092], ["N", 0.1667, 0.6667, 0.1227], ["N", 0.3333, 1.0, 0.1227], ["N", 0.1667, 0.1667, 0.1227], ["N", 0.3333, 0.5, 0.1227], ["N", 0.5, 0.8333, 0.1227], ["N", 0.5, 0.3333, 0.1227], ["N", 0.6667, 0.6667, 0.1227], ["N", 0.8333, 1.0, 0.1227], ["N", 0.6667, 0.1667, 0.1227], ["N", 0.8333, 0.5, 0.1227], ["N", 0.0, 0.8333, 0.1227], ["N", 1.0, 0.3333, 0.1227], ["Ga", 0.1667, 0.6667, 0.1638], ["Ga", 0.3333, 1.0, 0.1638], ["Ga", 0.1667, 0.1667, 0.1638], ["Ga", 0.3333, 0.5, 0.1638], ["Ga", 0.5, 0.8333, 0.1638], ["Ga", 0.5, 0.3333, 0.1638], ["Ga", 0.6667, 0.6667, 0.1638], ["Ga", 0.8333, 1.0, 0.1638], ["Ga", 0.6667, 0.1667, 0.1638], ["Ga", 0.8333, 0.5, 0.1638], ["Ga", 0.0, 0.8333, 0.1638], ["Ga", 1.0, 0.3333, 0.1638], ["N", 0.0, 0.5, 0.1773], ["N", 0.1667, 0.8333, 0.1773], ["N", 0.0, 0.0, 0.1773], ["N", 0.1667, 0.3333, 0.1773], ["N", 0.3333, 0.6667, 0.1773], ["N", 0.3333, 0.1667, 0.1773], ["N", 0.5, 0.5, 0.1773], ["N", 0.6667, 0.8333, 0.1773], ["N", 0.5, 0.0, 0.1773], ["N", 0.6667, 0.3333, 0.1773], ["N", 0.8333, 0.6667, 0.1773], ["N", 0.8333, 0.1667, 0.1773], ["Ga", 0.0, 0.5, 0.2185], ["Ga", 0.1667, 0.8333, 0.2185], ["Ga", 0.0, 0.0, 0.2185], ["Ga", 0.1667, 0.3333, 0.2185], ["Ga", 0.3333, 0.6667, 0.2185], ["Ga", 0.3333, 0.1667, 0.2185], ["Ga", 0.5, 0.5, 0.2185], ["Ga", 0.6667, 0.8333, 0.2185], ["Ga", 0.5, 0.0, 0.2185], ["Ga", 0.6667, 0.3333, 0.2185], ["Ga", 0.8333, 0.6667, 0.2185], ["Ga", 0.8333, 0.1667, 0.2185], ["N", 0.1667, 0.6667, 0.2319], ["N", 0.3333, 1.0, 0.2319], ["N", 0.1667, 0.1667, 0.2319], ["N", 0.3333, 0.5, 0.2319], ["N", 0.5, 0.8333, 0.2319], ["N", 0.5, 0.3333, 0.2319], ["N", 0.6667, 0.6667, 0.2319], ["N", 0.8333, 1.0, 0.2319], ["N", 0.6667, 0.1667, 0.2319], ["N", 0.8333, 0.5, 0.2319], ["N", 0.0, 0.8333, 0.2319], ["N", 1.0, 0.3333, 0.2319], ["H", 0.3333, 1.0, 0.2534], ["H", 0.1667, 0.1667, 0.2534], ["H", 0.3333, 0.5, 0.2534], ["H", 0.5, 0.8333, 0.2534], ["H", 0.6667, 0.6667, 0.2534], ["H", 0.6667, 0.1667, 0.2534], ["H", 0.8333, 0.5, 0.2534], ["H", 0.0, 0.8333, 0.2534], ["H", 1.0, 0.3333, 0.2534], ["O", 0.4822, 0.6521, 0.9117], ["Mg", 0.1681, 0.1364, 0.9372], ["Mg", 0.1791, 0.8364, 0.6946], ["O", 0.6477, 0.8144, 0.9614], ["O", 0.9797, 0.3033, 0.8403], ["O", 0.9955, 0.0057, 0.9589], ["O", 0.6648, 0.9828, 0.9134], ["O", 0.1661, 0.9883, 0.9163], ["Nd", 0.9774, 0.3959, 0.7548], ["O", 0.8104, 0.2527, 0.7892], ["O", 0.3302, 0.6987, 0.9624], ["Nd", 0.5229, 0.6839, 0.6573], ["Mg", 0.3278, 0.3284, 0.6465], ["O", 0.9853, 0.8031, 0.6777], ["Mg", 0.4427, 0.4409, 0.6998], ["O", 0.3535, 0.8656, 0.9077], ["O", 0.9673, 0.8327, 0.7925], ["Mg", 0.893, 0.1541, 0.8111], ["O", 0.57, 0.2168, 0.7374], ["Mg", 0.0028, 0.9237, 0.7164], ["Mg", 0.538, 0.0028, 0.8868], ["O", 0.1936, 0.5085, 0.7748], ["O", 0.3317, 0.3366, 0.7782], ["Mg", 0.3396, 0.8402, 0.6498], ["O", 0.5192, 0.1645, 0.9152], ["Mg", 0.9987, 0.8353, 0.9406], ["O", 0.5018, 0.4892, 0.9615], ["Mg", 0.3412, 0.6942, 0.8864], ["Mg", 0.851, 0.5163, 0.9451], ["Mg", 0.2763, 0.4129, 0.7477], ["O", 0.5131, 0.8661, 0.6774], ["Mg", 0.1541, 0.6833, 0.9382], ["Mg", 0.6578, 0.4703, 0.6487], ["O", 0.0359, 0.9084, 0.8483], ["O", 0.483, 0.3067, 0.6768], ["Mg", 0.8469, 0.6737, 0.7667], ["Mg", 0.6677, 0.5444, 0.8316], ["Nd", 0.3031, 0.4978, 0.9446], ["O", 0.7968, 0.9562, 0.8033], ["O", 0.5094, 0.8308, 0.8627], ["Nd", 0.5447, 0.9799, 0.7221], ["Mg", 0.6632, 0.1491, 0.9426], ["O", 0.1678, 0.3345, 0.6274], ["O", 0.9984, 0.4854, 0.6316], ["O", 0.6694, 0.1693, 0.6775], ["Nd", 0.3244, 0.1245, 0.7595], ["O", 0.3202, 0.9947, 0.6717], ["O", 0.6056, 0.362, 0.8023], ["Mg", 0.5089, 0.6898, 0.8374], ["O", 0.8008, 0.4731, 0.6783], ["Nd", 0.7922, 0.3522, 0.8361], ["O", 0.6291, 0.6065, 0.6932], ["Mg", 0.6517, 0.8174, 0.8899], ["O", 0.3306, 0.1663, 0.6276], ["O", 0.8369, 0.3767, 0.885], ["Mg", 0.8079, 0.9733, 0.941], ["Mg", 0.8164, 0.3256, 0.6508], ["O", 0.4659, 0.739, 0.8006], ["O", 0.8025, 0.8097, 0.913], ["Mg", 0.8701, 0.8267, 0.6444], ["O", 0.605, 0.395, 0.8594], ["O", 0.8492, 0.7544, 0.7305], ["O", 0.6593, 0.3163, 0.6283], ["Mg", 0.5156, 0.4676, 0.7878], ["O", 0.3234, 0.0734, 0.807], ["Mg", 0.659, 0.0205, 0.651], ["O", 0.1831, 0.6702, 0.6799], ["Mg", 0.8225, 0.6375, 0.6986], ["O", 0.2009, 0.9765, 0.722], ["O", 0.8262, 0.6458, 0.6299], ["O", 0.3119, 0.283, 0.7223], ["O", 0.8255, 0.1466, 0.9593], ["O", 0.0688, 0.1561, 0.8028], ["Nd", 0.2229, 0.4001, 0.8164], ["O", 0.4978, 0.0, 0.9619], ["Mg", 0.6459, 0.8165, 0.7818], ["O", 0.6554, 0.6434, 0.7731], ["O", 0.2938, 0.2116, 0.8532], ["Mg", 0.643, 0.3051, 0.6989], ["Mg", 0.021, 0.1596, 0.6431], ["Mg", 0.8602, 0.8568, 0.8277], ["Mg", 0.6436, 0.3226, 0.8932], ["Mg", 0.2541, 0.5646, 0.7024], ["O", 0.337, 0.6749, 0.6284], ["O", 0.9875, 0.6729, 0.9175], ["O", 0.6902, 0.3338, 0.9611], ["O", 0.2844, 0.5154, 0.8614], ["O", 0.0157, 0.5101, 0.9605], ["O", 0.3845, 0.8866, 0.7599], ["Mg", 0.1147, 0.2178, 0.71], ["Mg", 0.1616, 0.0787, 0.8248], ["O", 0.4999, 0.9988, 0.6281], ["O", 0.2063, 0.3021, 0.9142], ["O", 0.169, 0.8448, 0.9611], ["O", 0.6994, 0.7241, 0.8517], ["O", 0.4051, 0.5998, 0.7308], ["Mg", 0.9999, 0.6496, 0.6507], ["Mg", 0.1822, 0.5071, 0.6453], ["Nd", 0.0444, 0.3666, 0.889], ["O", 0.0108, 0.9937, 0.6266], ["O", 0.1579, 0.8183, 0.6292], ["O", 0.1144, 0.3877, 0.7199], ["Mg", 0.3635, 0.6977, 0.7646], ["Mg", 0.0451, 0.7638, 0.8231], ["Mg", 0.3407, 0.0016, 0.9399], ["O", 0.6475, 0.4808, 0.915], ["O", 0.1395, 0.143, 0.6741], ["Mg", 0.6864, 0.3212, 0.7701], ["O", 0.0127, 0.0772, 0.7382], ["O", 0.8463, 0.1671, 0.6325], ["O", 0.5327, 0.1112, 0.8517], ["Mg", 0.1736, 0.9962, 0.6454], ["O", 0.3161, 0.4772, 0.6736], ["O", 0.1855, 0.5618, 0.9111], ["Mg", 0.5002, 0.8431, 0.9406], ["Mg", 0.9585, 0.9985, 0.7754], ["Mg", 0.4886, 0.1545, 0.6484], ["O", 0.3382, 0.1779, 0.9599], ["Nd", 0.844, 0.6564, 0.8846], ["Mg", 0.4652, 0.2346, 0.8326], ["Nd", 0.4151, 0.4188, 0.8795], ["O", 0.8483, 0.4995, 0.7566], ["Nd", 0.244, 0.9713, 0.8762], ["O", 0.5051, 0.4887, 0.629], ["O", 0.7086, 0.8571, 0.6311], ["Mg", 0.641, 0.7033, 0.7314], ["Mg", 0.3047, 0.1399, 0.6941], ["Mg", 0.6602, 0.6557, 0.9402], ["Nd", 0.4225, 0.9199, 0.8167], ["O", 0.2214, 0.7981, 0.8394], ["Mg", 0.5251, 0.33, 0.9447], ["O", 0.4716, 0.5, 0.8266], ["O", 0.8291, 0.6699, 0.9619], ["O", 0.6443, 0.8745, 0.7434], ["O", 0.8692, 0.5936, 0.8337]]}, "structure_after_r2scan": {"lattice_angstrom": [[9.567, 5.524, 0.0], [-9.567, 5.524, 0.0], [0.0, 0.0, 47.555]], "sites_fractional": [["Ga", 0.9985, 0.498, 0.5921], ["Ga", 0.1648, 0.8303, 0.5909], ["Ga", 0.002, 0.9984, 0.5879], ["Ga", 0.1671, 0.3341, 0.5886], ["Ga", 0.335, 0.6696, 0.5897], ["Ga", 0.3315, 0.1651, 0.5901], ["Ga", 0.5009, 0.499, 0.59], ["Ga", 0.6731, 0.8376, 0.5908], ["Ga", 0.4985, 0.9998, 0.5901], ["Ga", 0.6636, 0.3297, 0.5902], ["Ga", 0.8316, 0.6611, 0.5904], ["Ga", 0.8345, 0.1675, 0.5919], ["N", 0.1647, 0.6637, 0.5771], ["N", 0.3309, 0.9978, 0.5766], ["N", 0.1673, 0.1674, 0.5757], ["N", 0.3352, 0.5018, 0.5766], ["N", 0.5042, 0.8347, 0.5771], ["N", 0.4988, 0.3317, 0.5763], ["N", 0.6677, 0.6678, 0.5771], ["N", 0.8358, 0.0034, 0.5766], ["N", 0.6683, 0.1652, 0.5771], ["N", 0.833, 0.4964, 0.5771], ["N", 0.9981, 0.8287, 0.5764], ["N", 0.9984, 0.3333, 0.5771], ["Ga", 0.1659, 0.666, 0.5359], ["Ga", 0.3328, 0.9996, 0.5357], ["Ga", 0.1673, 0.167, 0.5351], ["Ga", 0.334, 0.5006, 0.5355], ["Ga", 0.5009, 0.8338, 0.5358], ["Ga", 0.4999, 0.333, 0.5355], ["Ga", 0.667, 0.6671, 0.5358], ["Ga", 0.8332, 0.0009, 0.5356], ["Ga", 0.6673, 0.1665, 0.5359], ["Ga", 0.8337, 0.4996, 0.5359], ["Ga", 0.9999, 0.8322, 0.5355], ["Ga", 0.9991, 0.3334, 0.5359], ["N", 0.0, 0.5, 0.5219], ["N", 0.1667, 0.8333, 0.5219], ["N", 0.0, 0.0, 0.5219], ["N", 0.1667, 0.3333, 0.5219], ["N", 0.3333, 0.6667, 0.5219], ["N", 0.3333, 0.1667, 0.5219], ["N", 0.5, 0.5, 0.5219], ["N", 0.6667, 0.8333, 0.5219], ["N", 0.5, 0.0, 0.5219], ["N", 0.6667, 0.3333, 0.5219], ["N", 0.8333, 0.6667, 0.5219], ["N", 0.8333, 0.1667, 0.5219], ["Ga", 0.0, 0.5, 0.4808], ["Ga", 0.1667, 0.8333, 0.4808], ["Ga", 0.0, 0.0, 0.4808], ["Ga", 0.1667, 0.3333, 0.4808], ["Ga", 0.3333, 0.6667, 0.4808], ["Ga", 0.3333, 0.1667, 0.4808], ["Ga", 0.5, 0.5, 0.4808], ["Ga", 0.6667, 0.8333, 0.4808], ["Ga", 0.5, 0.0, 0.4808], ["Ga", 0.6667, 0.3333, 0.4808], ["Ga", 0.8333, 0.6667, 0.4808], ["Ga", 0.8333, 0.1667, 0.4808], ["N", 0.1667, 0.6667, 0.4673], ["N", 0.3333, 1.0, 0.4673], ["N", 0.1667, 0.1667, 0.4673], ["N", 0.3333, 0.5, 0.4673], ["N", 0.5, 0.8333, 0.4673], ["N", 0.5, 0.3333, 0.4673], ["N", 0.6667, 0.6667, 0.4673], ["N", 0.8333, 1.0, 0.4673], ["N", 0.6667, 0.1667, 0.4673], ["N", 0.8333, 0.5, 0.4673], ["N", 0.0, 0.8333, 0.4673], ["N", 1.0, 0.3333, 0.4673], ["Ga", 0.1667, 0.6667, 0.4262], ["Ga", 0.3333, 1.0, 0.4262], ["Ga", 0.1667, 0.1667, 0.4262], ["Ga", 0.3333, 0.5, 0.4262], ["Ga", 0.5, 0.8333, 0.4262], ["Ga", 0.5, 0.3333, 0.4262], ["Ga", 0.6667, 0.6667, 0.4262], ["Ga", 0.8333, 1.0, 0.4262], ["Ga", 0.6667, 0.1667, 0.4262], ["Ga", 0.8333, 0.5, 0.4262], ["Ga", 0.0, 0.8333, 0.4262], ["Ga", 1.0, 0.3333, 0.4262], ["N", 0.0, 0.5, 0.4127], ["N", 0.1667, 0.8333, 0.4127], ["N", 0.0, 0.0, 0.4127], ["N", 0.1667, 0.3333, 0.4127], ["N", 0.3333, 0.6667, 0.4127], ["N", 0.3333, 0.1667, 0.4127], ["N", 0.5, 0.5, 0.4127], ["N", 0.6667, 0.8333, 0.4127], ["N", 0.5, 0.0, 0.4127], ["N", 0.6667, 0.3333, 0.4127], ["N", 0.8333, 0.6667, 0.4127], ["N", 0.8333, 0.1667, 0.4127], ["Ga", 0.0, 0.5, 0.3715], ["Ga", 0.1667, 0.8333, 0.3715], ["Ga", 0.0, 0.0, 0.3715], ["Ga", 0.1667, 0.3333, 0.3715], ["Ga", 0.3333, 0.6667, 0.3715], ["Ga", 0.3333, 0.1667, 0.3715], ["Ga", 0.5, 0.5, 0.3715], ["Ga", 0.6667, 0.8333, 0.3715], ["Ga", 0.5, 0.0, 0.3715], ["Ga", 0.6667, 0.3333, 0.3715], ["Ga", 0.8333, 0.6667, 0.3715], ["Ga", 0.8333, 0.1667, 0.3715], ["N", 0.1667, 0.6667, 0.3581], ["N", 0.3333, 1.0, 0.3581], ["N", 0.1667, 0.1667, 0.3581], ["N", 0.3333, 0.5, 0.3581], ["N", 0.5, 0.8333, 0.3581], ["N", 0.5, 0.3333, 0.3581], ["N", 0.6667, 0.6667, 0.3581], ["N", 0.8333, 1.0, 0.3581], ["N", 0.6667, 0.1667, 0.3581], ["N", 0.8333, 0.5, 0.3581], ["N", 0.0, 0.8333, 0.3581], ["N", 1.0, 0.3333, 0.3581], ["H", 0.3333, 1.0, 0.3366], ["H", 0.1667, 0.1667, 0.3366], ["H", 0.3333, 0.5, 0.3366], ["H", 0.5, 0.8333, 0.3366], ["H", 0.6667, 0.6667, 0.3366], ["H", 0.6667, 0.1667, 0.3366], ["H", 0.8333, 0.5, 0.3366], ["H", 0.0, 0.8333, 0.3366], ["H", 1.0, 0.3333, 0.3366], ["Ga", 0.002, 0.5059, 0.9981], ["Ga", 0.1666, 0.8374, 0.9989], ["Ga", 0.9962, 0.0006, 0.998], ["Ga", 0.1644, 0.3348, 0.008], ["Ga", 0.3325, 0.6795, 0.9998], ["Ga", 0.3363, 0.1701, 0.9986], ["Ga", 0.5049, 0.5009, 0.9996], ["Ga", 0.6631, 0.8316, 0.9996], ["Ga", 0.4996, 0.0042, 0.0004], ["Ga", 0.674, 0.3362, 0.0005], ["Ga", 0.834, 0.6712, 0.0003], ["Ga", 0.8311, 0.1636, 0.9975], ["N", 0.1656, 0.6707, 0.0138], ["N", 0.3327, 0.0043, 0.0134], ["N", 0.1669, 0.1675, 0.0127], ["N", 0.3343, 0.5055, 0.0116], ["N", 0.5005, 0.8375, 0.0139], ["N", 0.5025, 0.3343, 0.0132], ["N", 0.665, 0.6672, 0.014], ["N", 0.8319, 0.9993, 0.013], ["N", 0.6693, 0.168, 0.0137], ["N", 0.8367, 0.5048, 0.0137], ["N", 0.0012, 0.839, 0.0132], ["N", 0.9965, 0.3342, 0.0128], ["Ga", 0.166, 0.6675, 0.0543], ["Ga", 0.3331, 0.0001, 0.0542], ["Ga", 0.1665, 0.1637, 0.0549], ["Ga", 0.3361, 0.5034, 0.0548], ["Ga", 0.5008, 0.8346, 0.0545], ["Ga", 0.5007, 0.333, 0.0542], ["Ga", 0.6673, 0.6674, 0.0545], ["Ga", 0.8331, 0.9998, 0.0538], ["Ga", 0.6669, 0.1666, 0.0543], ["Ga", 0.8338, 0.501, 0.0543], ["Ga", 0.0004, 0.834, 0.054], ["Ga", 0.9961, 0.3333, 0.0547], ["N", 0.0, 0.5, 0.0681], ["N", 0.1667, 0.8333, 0.0681], ["N", 0.0, 0.0, 0.0681], ["N", 0.1667, 0.3333, 0.0681], ["N", 0.3333, 0.6667, 0.0681], ["N", 0.3333, 0.1667, 0.0681], ["N", 0.5, 0.5, 0.0681], ["N", 0.6667, 0.8333, 0.0681], ["N", 0.5, 0.0, 0.0681], ["N", 0.6667, 0.3333, 0.0681], ["N", 0.8333, 0.6667, 0.0681], ["N", 0.8333, 0.1667, 0.0681], ["Ga", 0.0, 0.5, 0.1092], ["Ga", 0.1667, 0.8333, 0.1092], ["Ga", 0.0, 0.0, 0.1092], ["Ga", 0.1667, 0.3333, 0.1092], ["Ga", 0.3333, 0.6667, 0.1092], ["Ga", 0.3333, 0.1667, 0.1092], ["Ga", 0.5, 0.5, 0.1092], ["Ga", 0.6667, 0.8333, 0.1092], ["Ga", 0.5, 0.0, 0.1092], ["Ga", 0.6667, 0.3333, 0.1092], ["Ga", 0.8333, 0.6667, 0.1092], ["Ga", 0.8333, 0.1667, 0.1092], ["N", 0.1667, 0.6667, 0.1227], ["N", 0.3333, 1.0, 0.1227], ["N", 0.1667, 0.1667, 0.1227], ["N", 0.3333, 0.5, 0.1227], ["N", 0.5, 0.8333, 0.1227], ["N", 0.5, 0.3333, 0.1227], ["N", 0.6667, 0.6667, 0.1227], ["N", 0.8333, 1.0, 0.1227], ["N", 0.6667, 0.1667, 0.1227], ["N", 0.8333, 0.5, 0.1227], ["N", 0.0, 0.8333, 0.1227], ["N", 1.0, 0.3333, 0.1227], ["Ga", 0.1667, 0.6667, 0.1638], ["Ga", 0.3333, 1.0, 0.1638], ["Ga", 0.1667, 0.1667, 0.1638], ["Ga", 0.3333, 0.5, 0.1638], ["Ga", 0.5, 0.8333, 0.1638], ["Ga", 0.5, 0.3333, 0.1638], ["Ga", 0.6667, 0.6667, 0.1638], ["Ga", 0.8333, 1.0, 0.1638], ["Ga", 0.6667, 0.1667, 0.1638], ["Ga", 0.8333, 0.5, 0.1638], ["Ga", 0.0, 0.8333, 0.1638], ["Ga", 1.0, 0.3333, 0.1638], ["N", 0.0, 0.5, 0.1773], ["N", 0.1667, 0.8333, 0.1773], ["N", 0.0, 0.0, 0.1773], ["N", 0.1667, 0.3333, 0.1773], ["N", 0.3333, 0.6667, 0.1773], ["N", 0.3333, 0.1667, 0.1773], ["N", 0.5, 0.5, 0.1773], ["N", 0.6667, 0.8333, 0.1773], ["N", 0.5, 0.0, 0.1773], ["N", 0.6667, 0.3333, 0.1773], ["N", 0.8333, 0.6667, 0.1773], ["N", 0.8333, 0.1667, 0.1773], ["Ga", 0.0, 0.5, 0.2185], ["Ga", 0.1667, 0.8333, 0.2185], ["Ga", 0.0, 0.0, 0.2185], ["Ga", 0.1667, 0.3333, 0.2185], ["Ga", 0.3333, 0.6667, 0.2185], ["Ga", 0.3333, 0.1667, 0.2185], ["Ga", 0.5, 0.5, 0.2185], ["Ga", 0.6667, 0.8333, 0.2185], ["Ga", 0.5, 0.0, 0.2185], ["Ga", 0.6667, 0.3333, 0.2185], ["Ga", 0.8333, 0.6667, 0.2185], ["Ga", 0.8333, 0.1667, 0.2185], ["N", 0.1667, 0.6667, 0.2319], ["N", 0.3333, 1.0, 0.2319], ["N", 0.1667, 0.1667, 0.2319], ["N", 0.3333, 0.5, 0.2319], ["N", 0.5, 0.8333, 0.2319], ["N", 0.5, 0.3333, 0.2319], ["N", 0.6667, 0.6667, 0.2319], ["N", 0.8333, 1.0, 0.2319], ["N", 0.6667, 0.1667, 0.2319], ["N", 0.8333, 0.5, 0.2319], ["N", 0.0, 0.8333, 0.2319], ["N", 1.0, 0.3333, 0.2319], ["H", 0.3333, 1.0, 0.2534], ["H", 0.1667, 0.1667, 0.2534], ["H", 0.3333, 0.5, 0.2534], ["H", 0.5, 0.8333, 0.2534], ["H", 0.6667, 0.6667, 0.2534], ["H", 0.6667, 0.1667, 0.2534], ["H", 0.8333, 0.5, 0.2534], ["H", 0.0, 0.8333, 0.2534], ["H", 1.0, 0.3333, 0.2534], ["O", 0.5003, 0.6324, 0.9083], ["Mg", 0.167, 0.1489, 0.9373], ["Mg", 0.2171, 0.8512, 0.7051], ["O", 0.6443, 0.8148, 0.9611], ["O", 0.99, 0.3219, 0.8368], ["O", 0.9952, 0.0122, 0.959], ["O", 0.6549, 0.9773, 0.9136], ["O", 0.1642, 0.0012, 0.9167], ["Nd", 0.9962, 0.4379, 0.7561], ["O", 0.8268, 0.2796, 0.7869], ["O", 0.3307, 0.7007, 0.961], ["Nd", 0.5168, 0.6856, 0.6562], ["Mg", 0.3281, 0.3339, 0.6467], ["O", 0.9762, 0.8142, 0.6765], ["Mg", 0.4377, 0.453, 0.7004], ["O", 0.3478, 0.8854, 0.9049], ["O", 0.9756, 0.8449, 0.7926], ["Mg", 0.9048, 0.1739, 0.8077], ["O", 0.5642, 0.2241, 0.7377], ["Mg", 0.9975, 0.9377, 0.713], ["Mg", 0.5375, 0.0148, 0.888], ["O", 0.2123, 0.5303, 0.7755], ["O", 0.3398, 0.3465, 0.778], ["Mg", 0.3318, 0.8431, 0.651], ["O", 0.5263, 0.176, 0.9148], ["Mg", 0.0005, 0.8431, 0.9398], ["O", 0.5029, 0.4915, 0.9607], ["Mg", 0.304, 0.7184, 0.8781], ["Mg", 0.8467, 0.5227, 0.9438], ["Mg", 0.2765, 0.4219, 0.7481], ["O", 0.5178, 0.8719, 0.6768], ["Mg", 0.1496, 0.6843, 0.9377], ["Mg", 0.6567, 0.4795, 0.649], ["O", 0.046, 0.9259, 0.8474], ["O", 0.4768, 0.3141, 0.6774], ["Mg", 0.8499, 0.6926, 0.7655], ["Mg", 0.6767, 0.5607, 0.8305], ["Nd", 0.3224, 0.5162, 0.9388], ["O", 0.8078, 0.9747, 0.8021], ["O", 0.5032, 0.8382, 0.8615], ["Nd", 0.5499, 0.995, 0.7172], ["Mg", 0.6637, 0.1585, 0.9433], ["O", 0.165, 0.3357, 0.6276], ["O", 0.9969, 0.4913, 0.6322], ["O", 0.6648, 0.1756, 0.6778], ["Nd", 0.336, 0.1488, 0.7579], ["O", 0.3217, 0.0, 0.6751], ["O", 0.6168, 0.3794, 0.8023], ["Mg", 0.5207, 0.7119, 0.8345], ["O", 0.798, 0.4809, 0.6787], ["Nd", 0.8017, 0.3674, 0.8352], ["O", 0.627, 0.616, 0.6906], ["Mg", 0.646, 0.8175, 0.8894], ["O", 0.3221, 0.1641, 0.6289], ["O", 0.842, 0.3745, 0.8828], ["Mg", 0.8058, 0.9741, 0.9405], ["Mg", 0.8133, 0.3328, 0.6509], ["O", 0.4754, 0.7786, 0.7989], ["O", 0.8039, 0.8179, 0.9125], ["Mg", 0.8622, 0.828, 0.644], ["O", 0.6116, 0.414, 0.8596], ["O", 0.8425, 0.77, 0.7296], ["O", 0.6547, 0.3212, 0.6288], ["Mg", 0.5221, 0.4818, 0.7875], ["O", 0.3354, 0.0768, 0.8053], ["Mg", 0.6559, 0.0245, 0.6503], ["O", 0.1833, 0.6829, 0.6807], ["Mg", 0.8213, 0.6497, 0.6981], ["O", 0.1918, 0.9958, 0.7243], ["O", 0.825, 0.6491, 0.6296], ["O", 0.3038, 0.2901, 0.7225], ["O", 0.8188, 0.144, 0.9595], ["O", 0.0802, 0.1691, 0.8007], ["Nd", 0.2251, 0.4091, 0.8144], ["O", 0.4949, 0.0084, 0.9619], ["Mg", 0.6554, 0.838, 0.7811], ["O", 0.6608, 0.6622, 0.775], ["O", 0.3021, 0.2175, 0.8518], ["Mg", 0.64, 0.3161, 0.6988], ["Mg", 0.0171, 0.1611, 0.6434], ["Mg", 0.8699, 0.8751, 0.827], ["Mg", 0.6521, 0.3311, 0.8919], ["Mg", 0.2557, 0.5775, 0.7026], ["O", 0.3339, 0.6779, 0.6287], ["O", 0.9899, 0.6833, 0.9164], ["O", 0.6899, 0.3374, 0.9619], ["O", 0.272, 0.5182, 0.8588], ["O", 0.01, 0.5175, 0.9603], ["O", 0.3407, 0.8501, 0.738], ["Mg", 0.1048, 0.2282, 0.7106], ["Mg", 0.1728, 0.0886, 0.8221], ["O", 0.4941, 0.0024, 0.6286], ["O", 0.2059, 0.3125, 0.9123], ["O", 0.1695, 0.849, 0.9607], ["O", 0.7066, 0.7414, 0.8503], ["O", 0.4132, 0.5941, 0.7289], ["Mg", 0.0058, 0.6612, 0.6527], ["Mg", 0.1789, 0.5086, 0.6454], ["Nd", 0.0577, 0.3821, 0.8853], ["O", 0.0065, 0.9956, 0.6268], ["O", 0.158, 0.8239, 0.6297], ["O", 0.1128, 0.4028, 0.7213], ["Mg", 0.3909, 0.7235, 0.7588], ["Mg", 0.0514, 0.7751, 0.8248], ["Mg", 0.3356, 0.0072, 0.9393], ["O", 0.6747, 0.4895, 0.9165], ["O", 0.1256, 0.1413, 0.6756], ["Mg", 0.6947, 0.3384, 0.7689], ["O", 0.9861, 0.0811, 0.7359], ["O", 0.8424, 0.1705, 0.6325], ["O", 0.5466, 0.128, 0.8513], ["Mg", 0.1619, 0.9898, 0.6484], ["O", 0.3114, 0.4841, 0.6735], ["O", 0.1931, 0.5803, 0.9084], ["Mg", 0.5028, 0.8561, 0.9423], ["Mg", 0.9672, 0.01, 0.7735], ["Mg", 0.4831, 0.158, 0.6494], ["O", 0.3387, 0.1841, 0.9595], ["Nd", 0.8374, 0.6598, 0.8849], ["Mg", 0.4753, 0.2469, 0.8315], ["Nd", 0.4159, 0.4352, 0.8753], ["O", 0.8472, 0.519, 0.7541], ["Nd", 0.2426, 0.9951, 0.8764], ["O", 0.5023, 0.4942, 0.629], ["O", 0.7009, 0.8557, 0.6306], ["Mg", 0.6363, 0.7133, 0.7298], ["Mg", 0.2962, 0.1478, 0.6947], ["Mg", 0.6647, 0.6589, 0.9397], ["Nd", 0.4258, 0.9318, 0.8221], ["O", 0.2239, 0.8014, 0.8454], ["Mg", 0.5288, 0.3343, 0.9439], ["O", 0.4747, 0.5179, 0.8261], ["O", 0.8321, 0.6787, 0.9621], ["O", 0.6111, 0.8671, 0.7439], ["O", 0.8771, 0.6045, 0.8349]]}, "definitions": "The barrier for holes is the channel's valence edge less the insulator's, and that for electrons is the insulator's conduction edge less the channel's. By our own rule, the glass's valence edge passes over one filled level for every 20 anions, which in oxides usually puts it 0.2 to 0.7 eV under the highest, and with nitrogen can put it further. Its conduction edge passes over up to as many empty levels that are spread over fewer than ten atoms.", "run_times": ["r²SCAN and HSE06 on the channel's crystal in our DFT code (4 atoms): 11 s on 16 vCPUs (Intel Xeon).", "melt, quench and vibrations of the glass with PET-MAD, 6 runs (126 atoms): 2,586 to 3,061 s each on 4 vCPUs (AMD EPYC).", "r²SCAN relaxation of the glass in our DFT code, 6 runs (126 atoms): 118 to 537 s each on 16 vCPUs (AMD EPYC, Intel Xeon).", "levels of the glass in our DFT code, once with HSE06 and twice with dielectric-dependent PBE0, 6 runs (126 atoms): 333 to 636 s each on 16 vCPUs (AMD EPYC, Intel Xeon).", "melt and quench of the insulator on the channel with PET-MAD, 10 runs (303 atoms): 688 to 2,067 s each on 16 vCPUs (AMD EPYC, Intel Xeon).", "r²SCAN relaxation of the stack in our DFT code, 10 runs (393 atoms): 474 to 1,076 s each on 16 vCPUs (AMD EPYC, Intel Xeon)."]}